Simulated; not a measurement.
{"material": "amorphous HfAl₂O₅", "defect": "interstitial K", "method": "These results are calculated by density functional theory, in the hybrid HSE06 unless a key names another functional. The film is modelled by 6 periodic cells, with no surface, which were chosen from 8 for a low energy and a wide gap. First the learned potential PET-MAD-S 1.6 quenched them from the melt at about 70 K/ps, with springs to keep hot anions from pairing. r²SCAN then aged each by keeping whichever of over 100 local disturbances lowered it, and r²SCAN+rVV10 relaxed it to zero stress. Plain r²SCAN then relaxed its atoms once more. Each site is a random hollow of a cell. The film only relaxes about the defect, and isn't melted or annealed with it, so an impurity that was there during growth may be bonded otherwise. The search can move the defect by a bond or more, and to another place at each charge. Our plane-wave PAW DFT code relaxed each charge at fixed volume and spin, first in r²SCAN (500 eV) from distorted starts and from the neighbouring charges' structures, and then in HSE06 (450 eV) from the best of those, at the k-point (¼, ¼, ¼), with Γ too for the band edges. Spin–orbit coupling and zero-point motion are left out. Charged cells have Kumagai and Oba's correction, and vertical levels that of Gake et al., both in our own code, with the film's dielectric constants from perturbation theory in r²SCAN, at Γ in one to three of its cells.", "known_error": "In our tests, mostly on vacancies, H and main-group guests in oxides and nitrides, a site's thermodynamic level in HSE06 moved by 0.05 eV in VASP at the same structures (root mean square), by 0.2 in a cell four times as large, and by 0.2 with 60% more starts, which moved a mean of six sites by 0.1. Most hardly moved, and a few by 1 eV or more. Those starts moved HSE06's vertical levels by 0.4 eV, and formation energies in both HSE06 and r²SCAN by 0.2, apart from two sites in Si₃N₄. Where we compared them, HSE06's gaps of such cells lay from about 1.5 eV under measured ones (SiO₂ and AlN) to about 1 over (Nb₂O₅), so whether a level near an edge is in a real film's gap isn't settled.", "check_against_measurements": "In HSE06, eleven vertical levels in amorphous oxides were 0.9 eV from measured absorption, photoemission and detrapping energies (root mean square), which misses our bar of 0.6, though an absorption also has the attraction that these leave out. The error in a change was 1.2 eV, against 2.1 for predicting none. HSE06's thermodynamic levels in two silicate glasses failed against redox potentials in melts: under 80% of pairs were in order, and changes were worse than predicting none. A melt compensates each charge and these cells don't, and the errors follow the defect's charge, by about 1 eV for each unit.", "definitions": "A level is the Fermi level at which two relaxed charges are equal in energy, whatever barrier lies between them. A vertical level keeps the atoms of its first charge, and has no attraction between electron and hole. Each method's edges are its own highest filled and lowest empty levels of the same cell with nothing added. They can be tail states, and they and the film's own traps can lie on the miscoordinated atoms that a fast quench leaves. U is the level at which a charge gains an electron less that at which it loses one. It is given only at sites where every carrier is on or beside the defect, and the spin on the K changes in both steps with no bond between anions made or broken, so its mean needn't be the difference of the mean levels. A carrier counts as spread if under about half of it lies in a sphere of 15 atoms' volume. So small a cell can't hold a shallow, hydrogen-like state. A state with no unpaired electron is spin-restricted. Each method has its own state of each charge, which is the lowest that it found, except that one with a spread carrier has to be 0.7 eV lower to count, and one with a carrier trapped elsewhere 0.5 eV. Charges that weren't tried can be lower, as the film itself can trap further carriers. A bond is any contact within 0.45 Å of the covalent radii's sum that no third atom bridges at over 80°. Formation energies have the Fermi level at the method's own valence edge, and exchange atoms with bcc K. They leave out what the glass itself gained, where undoing the defect shows a gain. If the K held all the change, its formal valence would be the charge.", "charges_tried": ["+1", "0"], "sites": 6, "levels": [{"charges": "+1/0", "above_valence_edge_in_hse06_ev": {"mean": 5.09, "standard_deviation": 0.4, "sites": 6}, "below_conduction_edge_in_hse06_ev": {"mean": 0.64, "standard_deviation": 0.27, "sites": 6}, "above_valence_edge_by_site_in_hse06_ev": [5.32, 5.51, 4.84, 4.59, 5.47, 4.78], "above_valence_edge_in_r2scan_ev": {"mean": 4.2, "standard_deviation": 0.37, "sites": 6}, "notes_on_hse06": ["At all 6 sites a carrier lies mainly on the film's atoms beyond the defect's first neighbours at charge 0, in a trap that the film has anyway or that the defect made."]}], "states_in_hse06": [{"charge": "+1", "sites_where_it_is_the_lowest_of_the_charges_tried_somewhere_in_the_gap": 6, "sites_by_unpaired_electrons": {"0": 6}, "bonds_of_the_added_K": {"O": {"mean_number": 8.7, "mean_length_angstrom": 2.67}}, "formation_energy_in_r2scan_ev": {"mean": -2.26, "standard_deviation": 1.03, "sites": 6}}, {"charge": "0", "sites_by_where_its_carriers_lie": {"some trapped elsewhere in the film": 6}, "sites_where_it_is_the_lowest_of_the_charges_tried_somewhere_in_the_gap": 6, "sites_by_unpaired_electrons": {"1": 6}, "sites_by_element_with_most_spin": {"Hf": 5, "Al": 1}, "spin_on_the_added_K_where_the_state_has_unpaired_electrons": {"mean": 0.0, "standard_deviation": 0.0, "sites": 6}, "bonds_of_the_added_K": {"O": {"mean_number": 8.8, "mean_length_angstrom": 2.68}}, "formation_energy_in_r2scan_ev": {"mean": 1.94, "standard_deviation": 0.8, "sites": 6}}], "film": {"cells": 6, "atoms_in_a_cell": {"Al": 28, "Hf": 14, "O": 70}, "atoms_of_all_its_cells_by_number_of_bonds_in_r2scan": {"Al": {"4": 67, "5": 84, "6": 17}, "Hf": {"5": 4, "6": 35, "7": 39, "8": 6}, "O": {"2": 12, "3": 315, "4": 93}}, "density_in_r2scan_rvv10_g_per_cm3": 5.79, "static_dielectric_constant_in_r2scan": 13.41, "electronic_dielectric_constant_in_r2scan": 3.41, "gap_in_hse06_ev": 5.73, "gap_in_r2scan_ev": 4.59, "cells_found_to_trap_one_hole_stably_with_nothing_added_in_hse06": "6 of 6", "level_of_that_hole_above_valence_edge_in_hse06_ev": {"mean": 0.83, "standard_deviation": 0.22, "sites": 6}, "cells_found_to_trap_one_electron_stably_with_nothing_added_in_hse06": "6 of 6", "level_of_that_electron_above_valence_edge_in_hse06_ev": {"mean": 5.22, "standard_deviation": 0.3, "sites": 6}}, "run_times": ["a batch of r²SCAN relaxations in our DFT code, 52 runs (112 to 113 atoms): 14 to 1,056 s each on 16 vCPUs (AMD EPYC, Intel Xeon).", "a batch of r²SCAN single points in our DFT code, 6 runs (112 atoms): 10 to 14 s each on 16 vCPUs (AMD EPYC).", "a batch of HSE06 relaxations in our DFT code, 24 runs (112 to 113 atoms): 86 to 1,232 s each on 16 vCPUs (AMD EPYC, Intel Xeon).", "a batch of HSE06 single points in our DFT code, 6 runs (112 atoms): 27 to 34 s each on 16 vCPUs (AMD EPYC)."]}